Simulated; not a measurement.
{"material": "amorphous Zr₆₀La₄₀ oxide", "family": "amorphous high-κ oxides", "design": {"base": "Zr", "second": "La", "second_percent": 40, "third": null, "third_percent": 0, "fourth": null, "fourth_percent": 0, "nitrogen": 0}, "nominal_atomic_percent": {"La": 14.29, "O": 64.29, "Zr": 21.43}, "method": "One cell of this glass, which learned potentials quenched from the melt and DFT then relaxed. One cell's values scatter about the glass's. Springs kept the hot anions from pairing. So fast a quench leaves more disorder than a real glass has, and the composition may really crystallise or unmix. VASP then calculated the cells in r²SCAN+rVV10 at one k-point, without spin. A cell counts as relaxed if no force is over 0.15 eV/Å. A learned potential proposes how the ions follow a strain or a field, and directions in which it slides are pinned. That can leave one cell's modulus a fifth too high. The moduli are Voigt's averages, an upper bound. Neighbours are counted within 1.32 times the cation's usual distance to its three nearest anions, and their means are over the cations. The mean bond length averages each kind of bond's median. The formation energy is from the elements' crystals and molecules, whose runs had their own cutoff and k-meshes, with no correction. The electrons' responses are plain r²SCAN's. The spectrum is of independent electrons on a finer mesh, with the empty bands raised by HSE06's shift. Tauc's line is fitted where α is 30,000 to 200,000 per cm, and no gap is given where it ends well below the cells' lowest transitions. The index is at 633 nm, from ε∞ in a finite field, with that spectrum's dispersion.", "check_against_measurements": {"summary": "Against measurements on dense films and bulk glasses of oxides and oxynitrides, this method's mean error, and its root-mean-square error in a change, were: density 1% low and 5% (45 cases); Young's modulus 18% low and 21% (29 cases); index 1% high and 3% (34 cases); dielectric constant κ 3% low and 37% (76 cases); Tauc gap 13% low and 23% (31 cases, and 1 with no value). Over amorphous materials of all sorts, they were 1% high and 2% for 50 bond lengths, and 1% high and 13% for 53 coordination numbers. No formation energy or thermal conductivity was compared.", "properties": {"density": {"bar": "met", "least_change_taken_as_resolved": "12%"}, "Young's modulus": {"bar": "missed, with an error in a change of 21% (23% among films), against a bar of 11% and 64% for predicting no change", "least_change_taken_as_resolved": "26%"}, "refractive index": {"bar": "missed, with an error in a change of 4.1% among films, against a bar of 3.5% and 19% for predicting no change", "least_change_taken_as_resolved": "7%"}, "dielectric constant κ": {"bar": "missed, with an error in a change of 37% (45% among films), against a bar of 15% and 90% for predicting no change", "least_change_taken_as_resolved": "57%"}, "Tauc gap": {"bar": "missed, with an error in a change of 23%, against a bar of 9% and 39% for predicting no change", "least_change_taken_as_resolved": "26%"}, "mean bond length": {"bar": "missed, with an error in a change of 2.7% among films, against a bar of 2% and 22% for predicting no change", "least_change_taken_as_resolved": "4%"}, "mean coordination number": {"bar": "missed, with an error in a change of 13% (15% among films), against a bar of 10% and 69% for predicting no change", "least_change_taken_as_resolved": "17%"}}}, "known_limit": "In the comparison with measurements, five of nine films with much La or Zr had a calculated κ of 1.6 to 1.8 times the measured one, though two of LaLuO₃ had a third too little. So a rise in κ that comes from adding either may not be real.", "atoms_in_the_cell": {"La": 14, "O": 63, "Zr": 21}, "density_g_per_cm3": 5.786, "youngs_modulus_gpa": 96.654, "mean_coordination": 6.514, "mean_bond_length_angstrom": 2.283, "formation_energy_ev_per_atom": -3.723, "static_dielectric_constant": 27.139, "refractive_index": 2.122, "tauc_gap_ev": 5.233, "bulk_modulus_gpa": 99.097, "shear_modulus_gpa": 36.134, "electronic_dielectric_constant": 4.357, "hse06_gap_between_levels_at_gamma_ev": 5.31, "failures": [], "structure_from_the_learned_potential": {"cubic_cell_side_angstrom": 11.147, "positions_angstrom": {"La": [[8.859, 8.328, 7.118], [2.419, 7.929, 3.465], [5.769, 8.222, 5.124], [2.543, 7.912, 7.832], [8.659, 0.61, 0.366], [3.033, 4.115, 2.555], [6.193, 10.711, 8.712], [1.782, 2.573, 6.851], [9.046, 1.631, 7.179], [10.481, 2.21, 3.381], [2.986, 0.426, 3.115], [3.295, 4.371, 9.735], [5.803, 9.827, 1.491], [8.089, 4.869, 5.552]], "O": [[1.034, 5.979, 3.32], [5.168, 3.876, 4.976], [7.188, 5.769, 9.603], [0.235, 0.976, 7.555], [9.945, 6.423, 5.963], [3.889, 9.221, 10.023], [1.46, 10.275, 1.783], [7.733, 10.79, 6.658], [4.216, 6.202, 3.819], [9.952, 4.44, 2.416], [6.315, 0.672, 11.062], [4.123, 5.684, 1.093], [9.964, 0.545, 5.171], [9.169, 3.916, 8.321], [3.732, 3.847, 7.33], [0.984, 3.398, 9.572], [10.451, 1.971, 0.937], [10.311, 3.707, 5.178], [1.359, 4.404, 0.907], [5.368, 3.428, 10.074], [10.433, 7.71, 1.456], [2.049, 6.709, 5.72], [4.11, 6.517, 9.304], [1.55, 2.153, 2.393], [10.746, 9.609, 7.387], [2.16, 9.968, 6.871], [10.389, 5.723, 10.758], [6.119, 8.008, 2.928], [6.796, 8.268, 8.862], [5.774, 7.588, 0.394], [1.706, 7.192, 0.462], [7.705, 6.049, 1.058], [9.388, 7.932, 9.49], [3.888, 0.306, 0.783], [4.486, 6.78, 6.696], [8.13, 8.927, 4.778], [5.025, 9.578, 7.017], [7.218, 5.19, 3.464], [4.768, 1.343, 5.232], [6.507, 0.206, 3.473], [8.059, 3.09, 11.083], [10.584, 9.972, 0.037], [1.443, 0.668, 10.274], [0.812, 6.636, 8.891], [6.35, 4.483, 7.497], [1.869, 0.811, 5.21], [6.908, 1.974, 8.256], [0.77, 4.597, 7.195], [7.734, 9.422, 0.3], [3.22, 2.816, 0.259], [3.602, 8.838, 1.526], [4.436, 2.08, 2.627], [3.814, 9.662, 4.47], [8.09, 2.397, 2.899], [1.278, 9.206, 9.58], [9.233, 0.333, 9.231], [4.347, 1.052, 7.773], [9.341, 10.875, 2.664], [0.455, 9.381, 4.112], [2.189, 4.045, 4.924], [7.143, 6.846, 6.505], [7.273, 2.432, 5.57], [5.998, 3.67, 1.808]], "Zr": [[2.533, 10.253, 11.119], [11.114, 10.792, 9.111], [3.744, 5.221, 5.609], [7.293, 3.753, 9.334], [0.016, 7.805, 10.455], [1.112, 2.371, 0.334], [0.032, 5.729, 1.552], [8.138, 10.815, 4.555], [6.152, 2.361, 3.759], [7.729, 7.563, 10.692], [5.963, 6.51, 8.144], [5.104, 2.171, 0.544], [3.83, 10.908, 6.215], [0.398, 5.418, 5.336], [10.894, 4.839, 8.955], [10.734, 9.601, 2.082], [5.912, 6.214, 2.156], [8.081, 4.108, 1.699], [5.46, 2.616, 6.829], [0.474, 10.551, 5.797], [3.77, 7.419, 0.031]]}}, "structure_relaxed_by_dft": {"cubic_cell_side_angstrom": 11.179, "positions_angstrom": {"La": [[8.892, 8.347, 7.135], [2.416, 7.959, 3.488], [5.784, 8.262, 5.143], [2.544, 7.926, 7.858], [8.677, 0.611, 0.373], [3.042, 4.11, 2.569], [6.238, 10.743, 8.732], [1.776, 2.606, 6.868], [9.066, 1.64, 7.204], [10.511, 2.227, 3.381], [2.983, 0.415, 3.126], [3.312, 4.379, 9.77], [5.817, 9.843, 1.508], [8.119, 4.881, 5.564]], "O": [[1.021, 6.016, 3.334], [5.18, 3.88, 4.99], [7.185, 5.775, 9.647], [0.25, 0.975, 7.579], [9.978, 6.446, 5.998], [3.9, 9.235, 10.049], [1.471, 10.271, 1.772], [7.775, 10.818, 6.686], [4.223, 6.213, 3.831], [9.975, 4.455, 2.407], [6.324, 0.661, 11.084], [4.13, 5.701, 1.098], [9.997, 0.566, 5.186], [9.187, 3.917, 8.343], [3.745, 3.864, 7.345], [0.998, 3.432, 9.602], [10.473, 1.987, 0.924], [10.353, 3.728, 5.189], [1.368, 4.403, 0.933], [5.375, 3.41, 10.096], [10.497, 7.736, 1.446], [2.06, 6.734, 5.742], [4.122, 6.533, 9.327], [1.543, 2.137, 2.395], [10.769, 9.647, 7.412], [2.169, 9.968, 6.876], [10.443, 5.729, 10.789], [6.13, 8.014, 2.947], [6.827, 8.284, 8.886], [5.791, 7.597, 0.407], [1.719, 7.183, 0.439], [7.733, 6.066, 1.06], [9.42, 7.92, 9.526], [3.903, 0.31, 0.785], [4.508, 6.805, 6.711], [8.159, 8.968, 4.793], [5.051, 9.622, 7.028], [7.238, 5.197, 3.471], [4.809, 1.334, 5.247], [6.542, 0.199, 3.469], [8.045, 3.101, 11.124], [10.6, 10.006, 0.039], [1.434, 0.667, 10.316], [0.82, 6.664, 8.916], [6.367, 4.498, 7.521], [1.906, 0.817, 5.252], [6.914, 1.979, 8.275], [0.768, 4.628, 7.214], [7.751, 9.439, 0.311], [3.227, 2.809, 0.261], [3.604, 8.861, 1.516], [4.451, 2.071, 2.636], [3.834, 9.696, 4.481], [8.112, 2.412, 2.909], [1.275, 9.243, 9.613], [9.256, 0.345, 9.271], [4.332, 1.07, 7.781], [9.381, 10.926, 2.676], [0.481, 9.458, 4.124], [2.196, 4.076, 4.936], [7.167, 6.867, 6.526], [7.3, 2.441, 5.588], [5.992, 3.697, 1.821]], "Zr": [[2.558, 10.281, 11.149], [11.141, 10.831, 9.152], [3.763, 5.244, 5.623], [7.311, 3.762, 9.361], [0.022, 7.833, 10.488], [1.108, 2.386, 0.324], [0.036, 5.746, 1.549], [8.174, 10.859, 4.568], [6.17, 2.366, 3.773], [7.745, 7.58, 10.724], [5.983, 6.524, 8.165], [5.116, 2.169, 0.549], [3.836, 10.949, 6.24], [0.401, 5.446, 5.346], [10.923, 4.869, 8.968], [10.766, 9.632, 2.083], [5.925, 6.224, 2.157], [8.096, 4.126, 1.71], [5.471, 2.62, 6.841], [0.48, 10.601, 5.834], [3.781, 7.436, 0.033]]}}, "run_times": ["melt and quench on the learned potential PET-MAD-S 1.6, 6 runs (98 atoms): 3,520 to 15,128 s each on 4 vCPUs (AMD EPYC, Intel Xeon).", "r²SCAN+rVV10 relaxation in VASP, 6 runs (98 atoms): 391 to 1,159 s each on 16 vCPUs (AMD EPYC, Intel Xeon).", "r²SCAN response to a field in VASP, 4 runs (98 atoms): 1,867 to 3,916 s each on 16 vCPUs (AMD EPYC, Intel Xeon).", "r²SCAN+rVV10 force constants in VASP, 4 runs (98 atoms): 800 to 982 s each on 16 vCPUs (AMD EPYC, Intel Xeon).", "r²SCAN+rVV10 elastic constants in VASP, 6 runs (98 atoms): 1,398 to 2,228 s each on 16 vCPUs (AMD EPYC).", "HSE06 levels in VASP, 4 runs (98 atoms): 412 to 696 s each on 16 vCPUs (AMD EPYC, Intel Xeon).", "r²SCAN optical spectrum in VASP, 4 runs (98 atoms): 985 to 1,517 s each on 16 vCPUs (AMD EPYC, Intel Xeon).", "r²SCAN response to a field in VASP (again, by damped steps, as the Born charges had missed their sum rule) (98 atoms): 6,436 s on 16 vCPUs (AMD EPYC)."]}